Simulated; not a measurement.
{"formula": "CsRuCl6", "space_group": "R-3m", "property": "effective masses", "method": {"name": "r²SCAN+rVV10 without spin–orbit coupling or phonons, as the bare bands' conductivity masses, averaged over each edge's carriers at 300 K", "program": "The DFT code and BoltzTraP2 26.3.1"}, "notes": ["A carrier's mass is the harmonic mean over directions.", "The distance to the next band is the least at one k-point, among the states within 0.1 eV of the edge.", "The moments are held in their order, which a real crystal may have lost at 300 K. Another order, even of nearly the same energy, can halve or double a heavy mass.", "Values are capped at 50 mₑ. A heavier mass is only rough, and the interpolation's noise can make it far too light.", "The remaining notes are on the crystal's structure and ground state.", "Without a U, the gap in r²SCAN+rVV10 of a compound with moments on an open d shell can be several times too narrow.", "r²SCAN+rVV10 can choose the wrong magnetic order, or give one to a crystal that really has none."], "caution": "Some of these results are doubtful; see the notes after them.", "values": {"electron_mass_mₑ": 42, "electron_masses_by_direction_mₑ": {"in the ab plane": 36, "along c": "over 50"}, "electron_density_of_states_mass_mₑ": 22, "effective_density_of_conduction_states_at_300_K_per_cm3": 2.6e+21, "distance_to_the_next_conduction_band_of_its_spin_eV": 0.02, "hole_mass_mₑ": 2.0, "hole_masses_by_direction_mₑ": {"in the ab plane": 1.5, "along c": 4.9}, "hole_density_of_states_mass_mₑ": 2.1, "effective_density_of_valence_states_at_300_K_per_cm3": 7.4e+19, "distance_to_the_next_valence_band_of_its_spin_eV": 0.29}, "structure": {"cell": {"a": 9.479, "c": 8.641}, "sites": [["Cs", "3a", 0, 0, 0], ["Ru", "3b", 0, 0, 0.5], ["Cl", "18h", 0.1145, 0.8855, 0.6543]], "relaxed_in": "r²SCAN+rVV10", "starting_structure": "a calculated one, made by putting other elements into a structure from the Materials Project or the Crystallography Open Database and relaxing it with the learned potential PET-OMat"}, "ground_state": {"method": "r²SCAN+rVV10", "program": "dft", "energy_above_hull_meV_per_atom": 9, "magnetic_order": "antiferromagnetic"}, "notes_on_the_results": {"notes": ["Electrons: 36.5 mₑ in the ab plane and 59 along c, with a harmonic mean of 41.8. Their density-of-states mass, with all bands and valleys, is 21.9 mₑ. At the edge's own wavevector, the next band of its spin lies 0.04 eV higher. Among the states within 0.1 eV of the edge, that vertical distance falls to about 0.02 eV.", "The gap of these bands, 0.86 eV, is well under HSE06's, 1.66, so their edges may be other states than the real ones, or have other shapes.", "The magnetic cell is twice as large as the crystal's primitive cell. That folds the bands, so the next band can be the same one, brought from another wavevector.", "The remaining notes are on the crystal's structure and ground state.", "The ground state leaves out spin–orbit coupling, which is strong on Ru, and can change or remove the moments, and with them the order and any gap."], "on_the_method": {"known_error": "We have no test on magnets or on bands as narrow as its electrons', whose masses depend strongly on the functional, and whose real carriers often hop as small polarons."}}, "run_times": {"this_property": ["r²SCAN+rVV10 single point with band energies, 4 runs (16 atoms, 80 k-points, spin-polarised): from 19 s (bands at 26 k-points) to 2.2 min (bands at 320 k-points) on 16 vCPUs (Intel Xeon), summing to 4.6 min.", "BoltzTraP2, band interpolation and Boltzmann transport (16 atoms, 18 bands, 142 irreducible k-points): 7 s on 4 vCPUs (AMD EPYC).", "Together these used 74 vCPU-minutes."]}}